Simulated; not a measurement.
{"formula": "RbCuScSe3", "space_group": "P2_1/m", "property": "optical response and colour of a metal", "method": {"name": "r²SCAN+rVV10", "program": "dft", "known_error": "In our tests on 21 metals, its reflectance near 633 nm missed the measured one by 4 percentage points in the median, but by 19 to 28 in copper, TiN and AuAl₂, and in an earlier test by 38 in VN."}, "notes": ["The spectrum is that of independent particles, without local fields or spin–orbit coupling. The free electrons' damping isn't calculated, but taken as 0.1 eV. The transitions between bands are smeared by 0.1 eV, and their lifetimes, which would smooth peaks and dips, are left out.", "A reflectance is a flat surface's at normal incidence, and the colour is that of its mirror reflection in daylight. They and ε are means over polarisations. The film is free-standing and has that mean ε, and the sunlight is AM1.5G. The sphere is far smaller than the wavelength, and a value for a range is a mean over photon energy. The dip is the lowest clear local minimum from 390 to 750 nm, and its place is only rough.", "The lowest plasmon is taken as the first energy at which ε₁ rises through zero with an ε₂ under 2, or under 5 if that zero is sharp. The strongest peak of energy loss can lie far higher. Over 8 eV ε₁ often grazes zero, so the plasmon can be many eV wide, and another zero could have counted. Its energy hasn't been tested against measurement."], "structure": {"cell": {"a": 9.147, "b": 3.845, "c": 9.649, "beta": 113.74}, "sites": [["Rb", "2e", 0.2177, 0.25, 0.2451], ["Cu", "2e", 0.0804, 0.25, 0.599], ["Sc", "2e", 0.675, 0.25, 0.1423], ["Se", "2e", 0.1206, 0.25, 0.8602], ["Se", "2e", 0.5252, 0.25, 0.8402], ["Se", "2e", 0.7924, 0.25, 0.4569]], "relaxed_in": "r²SCAN+rVV10", "starting_structure": "a calculated one from the Alexandria database"}, "values": {"unscreened_plasma_energy_of_free_electrons_eV": 1.95, "least_unscreened_plasma_energy_over_polarisations_eV": 0.2, "polarisation_of_plasmon_and_onset": "in the direction in which the crystal conducts best", "lowest_plasmon_eV": 14.15, "interband_onset_eV": null, "reflectance_percent": {"450 nm": 23, "550 nm": 17, "633 nm": 16, "650 nm": 15}, "permittivity_at_633_nm": {"ε1": 4.3, "ε2": 1.8}, "dip_in_reflectance": {"wavelength_nm": 720, "reflectance_percent": 13}, "interband_ε2": {"0.5 eV": 14, "0.75 eV": 5.7, "1 eV": 2.7, "1.25 eV": 2.3, "1.5 eV": 2.6, "2 eV": 1.8, "3 eV": 3.3, "5 eV": 5.4}, "colour_CIELAB": {"L*": 49, "a*": -3, "b*": -12, "C*": 12}, "sunlight_absorbed_by_an_opaque_piece_percent": 74, "daylight_through_a_10_nm_film_percent": 78, "width_of_hyperbolic_range_eV": 0.82, "absorption_of_a_small_sphere_in_water_um2_per_um3": {"400 to 700 nm": 9.1, "700 to 1350 nm": 13}, "mean_interband_ε2_from_800_to_2500_nm": 4.3}, "ground_state": {"method": "r²SCAN+rVV10", "program": "dft", "energy_above_hull_meV_per_atom": 20, "magnetic_order": "none"}, "notes_on_the_results": {"notes": ["The free electrons' plasma energy is 1.95 eV (2.8 along b, 2.0 at 54° from c and 0.2 at 30° from a). The plasmon is given for light polarised in the direction in which the crystal conducts best. That polarisation's ε₁ first rises through zero at 1.29 eV, but with an ε₂ of 2.3 that is too damped to count as a plasmon. With such a loss a zero counts only if its width is under a fifth of its energy, and this one's width is 0.36 eV. The lowest zero that is sharp, or has little loss, is the plasmon at 14.15 eV.", "Up to 8 eV, the mean ε₂ of the transitions between bands has local peaks of 5.0 at 2.6 eV, 6.4 at 4.8 eV and 5.9 at 5.7 eV. For light polarised in the direction in which the crystal conducts best, the ε₂ of the transitions between bands is already over 1 at 0.3 eV, the lowest energy that is looked at, so no onset is given. A clear window, in which it stays under 1 just above the plasmon, is looked for only where the plasmon lies under 5 eV.", "At 633 nm, depending on the polarisation, the reflectance runs from 12 to 18%, a contrast of 6 points.", "Between 0.5 and 5 eV, a small sphere of it in water absorbs with its most prominent peak at 1.07 eV, where its cross-section for each volume is 23 μm² per μm³ and ε is −2.3 + 2.8i for the polarisation that absorbs most. By 5 eV that cross-section has risen further, to 40. The sphere's plasmon needs ε₁ near −3.5 and a small ε₂.", "From 0.3 eV, the lowest energy that is looked at, to 1.12 eV the crystal is hyperbolic: ε₁ is negative for one polarisation and positive for another, and in both larger in size than ε₂. The loss matters least at 0.40 eV, where ε is −45 + 22i along b and 7.4 + 2.3i at 30° from a. Its upper end is set by the negative ε₁, and just beyond it ε is −2.8 + 2.8i along b."]}, "run_times": {"this_property": ["r²SCAN+rVV10 single point with independent-particle optics (12 atoms, 192 k-points, 96-point k-mesh for the optics, 184 bands, k·p interpolation between the k-points): 81 s on 16 vCPUs (Intel Xeon)."]}}